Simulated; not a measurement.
{"material": "amorphous SiO₂/largely crystalline HfO₂ with an oxide layer of 50% Lu and 50% P", "family": "dipole layers between amorphous silica and largely crystalline hafnia", "design": {"dopant": "P", "codopant": "Lu", "share": 50}, "added_cations_1e14_per_cm2": {"Lu": 3.63, "P": 3.63}, "method": "Learned potentials made this structure. NEP89 quenched the two films, and PET-MAD relaxed them, and then, with every mass set to 25 u, melted the middle of the stack at 5000 K, held it at 3200 K for 4.5 ps, cooled it to 1400 K in 9 ps and then to 100 K, and relaxed it. r²SCAN at 500 eV (PAW, Γ point, dipole correction) then relaxed it for up to 12 steps, towards 0.12 eV/Å. Atoms tagged 0 stayed where the potentials put them, and those tagged 2 moved as one body. The undoped stacks' and crystalline oxides' values were calculated beforehand in the DFT code, with the same PAW files. A threshold shift is the vacuum step of a blank, which is the same stack with a layer of HfO₂, less this stack's. In trials with P alone, no chain of bonds joined the silica to the hafnia in 3 of 16 cells. The shift of such a cell is that of two separate faces with the oxide between them, and not of a bonded gate stack.", "check_against_measurements": "This method missed its check: for six elements, differences between mean shifts were 0.32 V off, where 0.25 was allowed and predicting no change gives 0.44. That supports a large change's direction, and not its size. The other quantities are unchecked. No measured shift was compared for Lu. No measured shift was compared for P.", "limits": "There is no silicon channel, gate metal or fixed charge, and the layer was put at the interface by hand. The potentials have no explicit long-range electrostatics. PET-MAD's energies favour large dipoles more than r²SCAN's do, so it probably exaggerates differences between layers. The slab's free faces can set its gap. The melt's height is fixed by an assumed volume for each oxide, which the added thickness mostly repeats.", "note": "This is one small glass. Its step scatters from glass to glass by 0.6 to 1.2 V, depending on the layer, so only the mean of many is a prediction. A state's shares are as the DFT code divides it among the atoms, and another division would give other shares.", "zero_of_the_shifts": "The blank only adds HfO₂ to HfO₂, which should shift nothing, yet its vacuum step lies 0.26 ± 0.05 V from that of the stack with no layer, for an unknown cause. So the zero of these shifts is unsure by about that much, and those from the blank were mostly more negative than the measured ones.", "threshold_shift_of_all_cells_V": {"mean": -0.295, "standard_error": 0.094, "cells": 126, "mean_from_the_stack_with_no_layer": -0.034}, "r2SCAN": {"vacuum_step_hafnia_less_silica_eV": -1.445, "slab_gap_eV": 4.266, "highest_filled_state_shares": {"O": 0.94, "Si": 0.0, "Hf": 0.06, "P": 0.0, "Lu": 0.0}, "lowest_empty_state_shares": {"O": 0.39, "Si": 0.0, "Hf": 0.61, "P": 0.0, "Lu": 0.0}, "threshold_shift_V": 0.155, "largest_force_left_eV_per_angstrom": 0.083, "dopants": {"Lu": {"effective_coordination_number": 4.79, "oxygen_bond_angstrom": 2.179, "share_of_its_oxygens_on_Si": 0.39, "share_of_its_oxygens_on_Hf": 0.39}, "P": {"effective_coordination_number": 3.96, "oxygen_bond_angstrom": 1.537, "share_of_its_oxygens_on_Si": 0.0, "share_of_its_oxygens_on_Hf": 0.69}}, "Si_O_Si_bridges": 45, "oxygens_on_one_Si": 6, "O_O_bonds": 0}, "structure_from_the_learned_potentials": {"cell_angstrom": [10.5, 10.5, 30.0], "elements": "O Si O Si O O O Si Si Si Si O O O O O O O Si O O O O O O O O Si Si O O O Si Si Si Si O O O O O Si O Si Si O O Si O O O Si Si Si O O Si O O O O O O O O O O Si Si O O Si O O O Hf Hf O O O O Hf Hf O O Hf O O O Hf Hf O Hf O O O O O O Hf Hf Hf O Hf Hf O O O O O O O O O Hf Hf Hf O O O O Hf Hf O O O Hf O O Hf O Hf Hf O Hf O O O O Hf O O O O O P P P O Lu Lu O Lu O O O Lu O O O O O P O O O O O", "tags": "000111001000100001110011001000101100001100001110000111111100111110111110122111221122221221111121112222111211111111122221222222111121212122122222111111111111111111111111", "positions_angstrom": [[5.39, 8.342, 5.922], [2.246, 3.444, 6.006], [2.34, 6.485, 7.99], [1.942, 8.755, 11.688], [9.069, 5.074, 10.812], [8.066, 7.926, 12.001], [1.194, 2.421, 5.288], [0.856, 8.887, 6.504], [7.738, 4.328, 10.21], [4.861, 2.137, 6.62], [2.404, 6.354, 6.361], [0.125, 1.775, 7.613], [9.46, 9.584, 10.571], [1.341, 10.381, 6.067], [5.27, 7.155, 8.237], [6.27, 3.005, 6.632], [5.158, 4.375, 8.48], [3.16, 3.857, 9.902], [1.428, 1.415, 11.389], [6.172, 9.224, 13.215], [3.773, 2.955, 5.713], [7.704, 4.504, 8.516], [6.107, 1.163, 12.314], [3.886, 4.936, 12.175], [3.962, 6.274, 5.992], [1.108, 8.76, 8.102], [2.36, 8.148, 10.218], [6.443, 4.4, 7.485], [5.823, 9.786, 6.535], [7.312, 9.922, 5.946], [7.162, 0.298, 10.15], [1.628, 7.661, 5.766], [5.609, 5.062, 12.42], [6.617, 1.634, 10.873], [0.986, 2.712, 8.593], [5.941, 8.342, 9.093], [6.418, 5.698, 6.493], [5.719, 9.681, 8.164], [2.503, 2.525, 12.053], [0.428, 8.117, 12.092], [4.353, 1.982, 8.171], [0.433, 1.247, 6.11], [5.031, 0.62, 6.062], [8.786, 10.09, 6.499], [9.432, 8.868, 12.058], [5.612, 8.3, 10.704], [2.95, 8.041, 12.694], [1.553, 7.498, 9.003], [9.752, 8.802, 6.236], [9.444, 0.815, 5.647], [1.853, 4.984, 5.67], [2.754, 3.992, 11.447], [0.107, 5.123, 10.304], [6.425, 8.024, 12.139], [1.938, 10.38, 11.65], [0.027, 1.726, 12.051], [6.205, 0.272, 13.671], [5.288, 2.419, 10.395], [0.121, 3.906, 9.24], [8.699, 10.322, 8.115], [7.576, 8.305, 9.171], [6.423, 4.932, 10.98], [6.005, 4.011, 13.55], [0.368, 6.558, 9.62], [1.496, 1.731, 9.781], [2.088, 3.343, 7.604], [1.338, 4.934, 11.5], [8.253, 9.755, 9.525], [4.458, 3.159, 9.249], [7.796, 2.755, 10.677], [7.463, 1.104, 14.364], [5.295, 6.881, 6.635], [7.336, 2.928, 19.226], [7.718, 0.596, 24.708], [7.389, 9.346, 22.894], [4.545, 6.108, 20.532], [1.838, 7.414, 19.316], [0.658, 7.564, 21.038], [10.158, 0.601, 24.657], [4.861, 9.353, 22.698], [8.686, 0.611, 20.526], [0.032, 0.398, 17.459], [1.027, 4.096, 23.183], [2.466, 4.095, 24.71], [4.908, 7.601, 24.656], [8.863, 5.847, 24.283], [5.984, 7.59, 21.016], [7.717, 4.096, 24.712], [2.14, 2.346, 22.895], [9.848, 2.227, 20.687], [7.051, 7.594, 19.09], [0.694, 0.701, 21.102], [3.931, 0.636, 16.684], [6.125, 0.56, 20.842], [2.467, 0.596, 24.709], [1.59, 7.487, 15.061], [2.75, 4.404, 17.218], [6.224, 9.347, 18.889], [7.39, 2.348, 22.896], [3.612, 5.846, 24.284], [3.613, 9.345, 24.283], [6.277, 4.098, 23.185], [8.771, 7.797, 20.204], [9.799, 5.907, 20.607], [9.893, 9.486, 20.607], [2.139, 9.346, 22.895], [0.287, 2.062, 18.929], [3.521, 7.888, 20.315], [8.544, 3.923, 21.193], [0.51, 4.126, 20.795], [0.747, 9.556, 19.107], [2.766, 5.588, 19.673], [2.04, 1.039, 17.362], [0.592, 9.416, 16.235], [1.478, 4.075, 18.761], [1.026, 0.597, 23.184], [8.863, 2.347, 24.285], [10.158, 4.102, 24.654], [10.112, 2.354, 22.699], [7.954, 5.34, 19.419], [7.718, 7.596, 24.709], [1.027, 7.597, 23.181], [8.863, 9.346, 24.284], [2.467, 7.595, 24.708], [10.111, 9.356, 22.698], [10.111, 5.855, 22.698], [6.964, 0.736, 18.893], [5.575, 6.117, 18.851], [0.363, 5.981, 18.959], [4.72, 9.658, 20.522], [2.14, 5.845, 22.895], [2.291, 0.965, 19.548], [6.277, 7.597, 23.183], [2.765, 2.836, 19.57], [6.276, 0.596, 23.183], [7.583, 7.032, 17.315], [7.39, 5.846, 22.897], [10.158, 7.602, 24.654], [6.073, 4.384, 20.921], [3.612, 2.346, 24.285], [4.862, 2.352, 22.701], [4.907, 4.101, 24.656], [4.908, 0.598, 24.655], [4.861, 5.855, 22.7], [9.838, 1.728, 16.066], [3.655, 4.154, 16.029], [9.586, 3.317, 16.03], [1.873, 8.552, 16.089], [3.899, 10.457, 18.662], [2.239, 6.318, 13.488], [6.906, 5.157, 17.319], [5.817, 6.647, 12.772], [9.511, 1.36, 13.802], [8.038, 3.548, 16.316], [9.842, 3.586, 14.565], [5.831, 1.358, 17.32], [6.111, 2.634, 15.222], [8.664, 0.062, 18.06], [2.171, 7.829, 17.425], [5.153, 4.526, 16.321], [10.416, 3.983, 17.108], [9.368, 9.869, 13.28], [7.386, 4.093, 20.197], [3.808, 2.623, 15.77], [3.269, 0.299, 21.093], [3.089, 9.452, 15.811], [3.162, 4.924, 14.823], [5.061, 0.648, 14.762]]}, "structure_after_r2SCAN": {"cell_angstrom": [10.5, 10.5, 30.0], "elements": "O Si O Si O O O Si Si Si Si O O O O O O O Si O O O O O O O O Si Si O O O Si Si Si Si O O O O O Si O Si Si O O Si O O O Si Si Si O O Si O O O O O O O O O O Si Si O O Si O O O Hf Hf O O O O Hf Hf O O Hf O O O Hf Hf O Hf O O O O O O Hf Hf Hf O Hf Hf O O O O O O O O O Hf Hf Hf O O O O Hf Hf O O O Hf O O Hf O Hf Hf O Hf O O O O Hf O O O O O P P P O Lu Lu O Lu O O O Lu O O O O O P O O O O O", "tags": "000111001000100001110011001000101100001100001110000111111100111110111110122111221122221221111121112222111211111111122221222222111121212122122222111111111111111111111111", "positions_angstrom": [[5.39, 8.342, 5.922], [2.246, 3.444, 6.006], [2.34, 6.485, 7.99], [1.919, 8.846, 11.662], [9.067, 5.095, 10.805], [8.033, 8.038, 12.032], [1.194, 2.421, 5.288], [0.856, 8.887, 6.504], [7.73, 4.364, 10.203], [4.861, 2.137, 6.62], [2.404, 6.354, 6.361], [0.125, 1.775, 7.613], [9.453, 9.636, 10.543], [1.341, 10.381, 6.067], [5.27, 7.155, 8.237], [6.27, 3.005, 6.632], [5.158, 4.375, 8.48], [3.124, 3.875, 9.868], [1.444, 1.504, 11.394], [6.076, 9.28, 13.25], [3.773, 2.955, 5.713], [7.704, 4.504, 8.516], [6.143, 1.186, 12.3], [3.918, 5.02, 12.05], [3.962, 6.274, 5.992], [1.108, 8.76, 8.102], [2.328, 8.193, 10.217], [6.443, 4.4, 7.485], [5.823, 9.786, 6.535], [7.312, 9.922, 5.946], [7.143, 0.34, 10.117], [1.628, 7.661, 5.766], [5.58, 5.148, 12.347], [6.591, 1.666, 10.849], [0.986, 2.712, 8.593], [5.941, 8.342, 9.093], [6.418, 5.698, 6.493], [5.719, 9.681, 8.164], [2.529, 2.601, 12.044], [0.385, 8.199, 12.085], [4.353, 1.982, 8.171], [0.433, 1.247, 6.11], [5.031, 0.62, 6.062], [8.786, 10.09, 6.499], [9.39, 8.983, 12.045], [5.597, 8.347, 10.706], [2.881, 8.094, 12.686], [1.553, 7.498, 9.003], [9.752, 8.802, 6.236], [9.444, 0.815, 5.647], [1.853, 4.984, 5.67], [2.768, 4.068, 11.423], [0.093, 5.137, 10.272], [6.388, 8.101, 12.159], [1.92, 10.459, 11.663], [0.047, 1.867, 12.036], [6.06, 0.337, 13.687], [5.26, 2.454, 10.401], [0.121, 3.906, 9.24], [8.699, 10.322, 8.115], [7.573, 8.315, 9.186], [6.428, 5.018, 10.93], [5.958, 4.077, 13.46], [0.35, 6.576, 9.601], [1.512, 1.743, 9.778], [2.088, 3.343, 7.604], [1.321, 4.978, 11.456], [8.229, 9.779, 9.516], [4.43, 3.171, 9.238], [7.775, 2.794, 10.705], [7.262, 1.149, 14.469], [5.295, 6.881, 6.635], [7.205, 3.211, 19.102], [7.215, 1.05, 24.345], [6.886, 9.8, 22.531], [4.142, 6.518, 20.141], [1.403, 7.856, 19.02], [0.184, 8.006, 20.692], [9.655, 1.055, 24.294], [4.358, 9.806, 22.335], [8.172, 1.067, 20.433], [-0.322, 0.721, 17.212], [0.524, 4.55, 22.82], [1.964, 4.549, 24.346], [4.405, 8.055, 24.293], [8.36, 6.3, 23.92], [5.537, 8.015, 20.649], [7.214, 4.55, 24.349], [1.637, 2.8, 22.532], [9.318, 2.697, 20.331], [6.635, 8.053, 18.737], [0.2, 1.152, 20.733], [3.542, 0.901, 16.446], [5.624, 0.994, 20.519], [1.964, 1.049, 24.346], [1.154, 7.766, 14.853], [2.408, 4.673, 16.93], [5.767, 9.779, 18.59], [6.887, 2.801, 22.533], [3.109, 6.299, 23.921], [3.11, 9.798, 23.92], [5.774, 4.552, 22.821], [8.304, 8.184, 19.899], [9.358, 6.368, 20.251], [9.402, 9.956, 20.173], [1.636, 9.8, 22.532], [-0.18, 2.429, 18.601], [3.079, 8.28, 20.033], [8.109, 4.538, 20.931], [0.054, 4.55, 20.429], [0.453, 9.943, 18.828], [2.357, 6.004, 19.326], [1.621, 1.368, 17.05], [0.181, 9.734, 15.976], [1.075, 4.5, 18.465], [0.523, 1.05, 22.821], [8.36, 2.801, 23.922], [9.655, 4.555, 24.29], [9.609, 2.807, 22.336], [7.534, 5.692, 18.939], [7.215, 8.05, 24.346], [0.524, 8.05, 22.818], [8.36, 9.8, 23.921], [1.964, 8.049, 24.344], [9.608, 9.809, 22.334], [9.608, 6.309, 22.335], [6.625, 1.083, 18.768], [5.173, 6.586, 18.44], [-0.052, 6.427, 18.615], [4.233, 10.042, 20.196], [1.637, 6.299, 22.532], [1.837, 1.365, 19.278], [5.774, 8.05, 22.82], [2.315, 3.231, 19.272], [5.773, 1.05, 22.82], [7.172, 7.596, 16.933], [6.887, 6.299, 22.534], [9.655, 8.055, 24.291], [5.645, 4.781, 20.467], [3.109, 2.799, 23.922], [4.359, 2.806, 22.338], [4.404, 4.554, 24.293], [4.405, 1.052, 24.292], [4.358, 6.309, 22.336], [9.39, 2.073, 15.913], [3.297, 4.366, 15.752], [9.205, 3.665, 15.789], [1.468, 8.885, 15.814], [3.417, 10.764, 18.375], [1.789, 6.517, 13.342], [6.499, 5.719, 16.836], [5.842, 6.703, 12.784], [9.235, 1.6, 13.611], [7.684, 3.946, 16.119], [9.459, 3.85, 14.31], [5.49, 1.719, 17.183], [5.864, 2.769, 15.169], [8.449, 0.148, 18.194], [1.85, 8.209, 17.144], [4.774, 4.793, 16.006], [10.087, 4.383, 16.782], [9.304, 10.067, 13.192], [7.018, 4.531, 19.852], [3.485, 2.833, 15.535], [2.828, 0.73, 20.801], [2.648, 9.803, 15.463], [2.74, 5.035, 14.515], [4.821, 0.775, 14.648]]}, "run_times": ["melt and quench of 2 cells with the learned potential PET-MAD, 64 runs (168 atoms): 2,691 to 5,800 s each on 4 vCPUs (AMD EPYC, Intel Xeon).", "r²SCAN relaxation, 128 runs (168 atoms): 142 to 1,393 s each on 16 vCPUs (AMD EPYC, Intel Xeon).", "HSE06 single point, 4 runs (168 atoms): 432 to 876 s each on 16 vCPUs (AMD EPYC, Intel Xeon)."]}